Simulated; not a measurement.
{"material": "amorphous SiO₂/largely crystalline HfO₂ with an oxide layer of 75% Cs and 25% Mg", "family": "dipole layers between amorphous silica and largely crystalline hafnia", "design": {"dopant": "Cs", "codopant": "Mg", "share": 25}, "added_cations_1e14_per_cm2": {"Cs": 5.44, "Mg": 1.81}, "method": "Learned potentials made this structure. NEP89 quenched the two films, and PET-MAD relaxed them, and then, with every mass set to 25 u, melted the middle of the stack at 5000 K, held it at 3200 K for 4.5 ps, cooled it to 1400 K in 9 ps and then to 100 K, and relaxed it. r²SCAN at 500 eV (PAW, Γ point, dipole correction) then relaxed it for up to 12 steps, towards 0.12 eV/Å. Atoms tagged 0 stayed where the potentials put them, and those tagged 2 moved as one body. The undoped stacks' and crystalline oxides' values were calculated beforehand in the DFT code, with the same PAW files. A threshold shift is the vacuum step of a blank, which is the same stack with a layer of HfO₂, less this stack's.", "check_against_measurements": "This method missed its check: for six elements, differences between mean shifts were 0.32 V off, where 0.25 was allowed and predicting no change gives 0.44. That supports a large change's direction, and not its size. The other quantities are unchecked. No measured shift was compared for Cs.", "limits": "There is no silicon channel, gate metal or fixed charge, and the layer was put at the interface by hand. The potentials have no explicit long-range electrostatics. PET-MAD's energies favour large dipoles more than r²SCAN's do, so it probably exaggerates differences between layers. The slab's free faces can set its gap. The melt's height is fixed by an assumed volume for each oxide, which the added thickness mostly repeats.", "note": "This is one small glass. Its step scatters from glass to glass by 0.6 to 1.2 V, depending on the layer, so only the mean of many is a prediction. A state's shares are as the DFT code divides it among the atoms, and another division would give other shares.", "zero_of_the_shifts": "The blank only adds HfO₂ to HfO₂, which should shift nothing, yet its vacuum step lies 0.26 ± 0.05 V from that of the stack with no layer, for an unknown cause. So the zero of these shifts is unsure by about that much, and those from the blank were mostly more negative than the measured ones.", "threshold_shift_of_all_cells_V": {"mean": -1.752, "standard_error": 0.116, "cells": 122, "mean_from_the_stack_with_no_layer": -1.481}, "r2SCAN": {"vacuum_step_hafnia_less_silica_eV": -1.304, "slab_gap_eV": 3.606, "highest_filled_state_shares": {"O": 0.92, "Si": 0.03, "Hf": 0.0, "Cs": 0.04, "Mg": 0.01}, "lowest_empty_state_shares": {"O": 0.43, "Si": 0.0, "Hf": 0.57, "Cs": 0.0, "Mg": 0.0}, "threshold_shift_V": -0.34, "largest_force_left_eV_per_angstrom": 0.193, "dopants": {"Cs": {"effective_coordination_number": 5.89, "oxygen_bond_angstrom": 3.062, "share_of_its_oxygens_on_Si": 0.59, "share_of_its_oxygens_on_Hf": 0.52}, "Mg": {"effective_coordination_number": 3.52, "oxygen_bond_angstrom": 1.939, "share_of_its_oxygens_on_Si": 0.57, "share_of_its_oxygens_on_Hf": 0.43}}, "Si_O_Si_bridges": 44, "oxygens_on_one_Si": 8, "O_O_bonds": 0}, "structure_from_the_learned_potentials": {"cell_angstrom": [10.5, 10.5, 30.0], "elements": "O O O O O O Si Si Si O O O Si O Si Si Si Si O O O O O Si O O O Si O O Si O O O Si O O O Si O O Si O O O O O Si Si O Si O O O O O Si O O Si O Si O Si Si Si O O Si O O O O Hf Hf O Hf Hf O O Hf O O O Hf O O O O O O O Hf O Hf O O O O O Hf Hf O O O Hf Hf Hf O Hf O Hf O O O Hf O Hf O O O O O Hf O O O O O Hf O O Hf O Hf O O O Hf O O Hf Hf O Cs Cs Cs O Cs O Cs O Mg O Mg Cs O", "tags": "1100110000001101000110000111010110110110110000010000101110000101010101111222211212222121212221212122212221121111211212122121111222121111111122121111111111111", "positions_angstrom": [[0.684, 5.571, 13.148], [3.654, 5.259, 10.779], [2.245, 6.961, 6.088], [9.739, 0.756, 5.301], [1.358, 1.088, 11.335], [7.554, 10.205, 9.906], [4.377, 3.445, 6.869], [8.325, 4.834, 6.65], [2.793, 5.748, 7.016], [3.972, 4.904, 6.237], [1.731, 2.239, 8.94], [9.006, 8.667, 5.629], [5.528, 10.288, 12.504], [3.681, 7.855, 10.594], [6.05, 4.673, 8.878], [8.048, 0.232, 11.379], [5.438, 9.182, 6.706], [8.047, 7.608, 6.426], [8.058, 1.578, 7.072], [3.233, 2.737, 11.1], [1.718, 9.17, 12.144], [2.16, 9.079, 7.839], [0.265, 2.458, 6.878], [9.608, 6.411, 8.661], [4.755, 3.789, 8.43], [6.95, 3.86, 9.939], [2.973, 7.038, 12.997], [0.679, 10.159, 11.336], [3.973, 8.956, 6.03], [8.223, 4.256, 12.242], [6.451, 1.424, 6.95], [7.613, 1.798, 11.578], [3.204, 4.433, 13.169], [10.213, 9.863, 7.509], [6.258, 0.886, 15.475], [0.635, 3.555, 11.0], [1.187, 9.284, 5.431], [5.61, 6.144, 9.464], [3.94, 4.005, 11.785], [9.506, 5.06, 7.762], [9.431, 6.155, 10.214], [2.201, 5.714, 13.66], [5.422, 9.258, 8.349], [1.712, 4.614, 7.488], [3.032, 2.526, 6.756], [6.487, 8.022, 6.299], [5.645, 2.652, 6.238], [4.02, 6.469, 9.783], [9.346, 2.083, 6.212], [3.34, 6.514, 8.329], [2.411, 8.58, 6.303], [6.914, 4.845, 7.497], [7.115, 9.844, 12.417], [8.411, 7.38, 8.035], [0.503, 9.504, 9.916], [9.593, 10.384, 11.825], [1.696, 2.501, 10.558], [0.404, 7.352, 8.432], [8.251, 6.157, 5.713], [1.647, 2.975, 7.51], [6.047, 0.08, 6.146], [3.131, 8.32, 12.077], [5.942, 1.275, 8.483], [7.105, 3.404, 11.501], [10.173, 9.781, 5.888], [5.98, 10.437, 9.408], [8.738, 3.546, 5.728], [5.22, 0.165, 10.886], [0.667, 8.96, 8.452], [5.536, 3.653, 12.053], [4.378, 9.165, 12.775], [6.544, 2.501, 15.594], [8.789, 4.461, 16.969], [1.954, 4.357, 23.166], [8.951, 4.351, 23.172], [0.202, 0.216, 22.875], [0.207, 6.941, 24.268], [5.228, 0.45, 18.648], [3.644, 4.171, 19.075], [7.205, 5.466, 22.887], [8.668, 0.424, 17.742], [7.205, 0.217, 22.881], [5.456, 5.797, 24.699], [0.186, 2.938, 22.683], [3.703, 1.688, 24.267], [10.242, 4.824, 19.442], [1.952, 0.548, 24.684], [7.109, 1.927, 18.398], [5.451, 2.985, 24.652], [5.432, 9.217, 21.054], [1.962, 8.241, 24.631], [3.721, 8.19, 22.679], [0.198, 1.689, 24.266], [2.078, 4.293, 21.069], [3.712, 6.943, 24.267], [1.414, 4.057, 17.698], [8.958, 8.238, 24.644], [7.235, 4.329, 19.25], [1.958, 5.801, 24.69], [1.946, 2.988, 24.633], [5.457, 9.603, 23.163], [0.099, 8.595, 20.045], [8.954, 0.543, 24.692], [3.707, 0.217, 22.873], [5.462, 8.239, 24.642], [7.297, 8.599, 20.421], [7.038, 3.634, 17.179], [5.457, 4.352, 23.175], [9.69, 1.8, 16.677], [5.291, 5.364, 19.326], [3.736, 6.577, 19.853], [6.973, 2.784, 20.54], [5.449, 0.542, 24.69], [9.17, 10.028, 21.03], [4.066, 9.323, 18.742], [7.201, 1.689, 24.274], [5.466, 4.15, 21.027], [8.953, 9.602, 23.165], [6.61, 6.922, 19.628], [8.96, 5.795, 24.696], [3.711, 2.938, 22.686], [1.865, 9.323, 20.969], [3.709, 5.465, 22.882], [3.473, 2.651, 20.451], [9.968, 9.457, 18.319], [9.906, 1.605, 19.104], [5.648, 5.028, 17.338], [8.945, 2.986, 24.65], [7.199, 2.936, 22.689], [1.955, 9.607, 23.159], [1.262, 7.221, 19.228], [0.204, 5.464, 22.881], [3.622, 8.443, 20.444], [1.741, 1.672, 20.711], [10.333, 1.528, 21.044], [8.902, 2.971, 21.047], [9.027, 7.444, 20.376], [5.12, 0.477, 16.575], [1.807, 5.257, 19.368], [3.654, 1.609, 18.713], [0.201, 8.188, 22.682], [7.21, 6.943, 24.274], [10.156, 3.356, 17.987], [7.211, 8.187, 22.684], [4.63, 7.682, 15.944], [1.887, 0.144, 17.142], [7.226, 6.984, 11.778], [5.407, 1.52, 20.511], [3.538, 3.337, 15.953], [5.594, 0.637, 13.921], [10.355, 6.849, 15.961], [7.602, 0.081, 15.954], [8.539, 5.755, 19.612], [7.134, 9.855, 18.881], [10.078, 4.986, 11.598], [9.956, 2.453, 13.818], [2.381, 5.889, 15.229]]}, "structure_after_r2SCAN": {"cell_angstrom": [10.5, 10.5, 30.0], "elements": "O O O O O O Si Si Si O O O Si O Si Si Si Si O O O O O Si O O O Si O O Si O O O Si O O O Si O O Si O O O O O Si Si O Si O O O O O Si O O Si O Si O Si Si Si O O Si O O O O Hf Hf O Hf Hf O O Hf O O O Hf O O O O O O O Hf O Hf O O O O O Hf Hf O O O Hf Hf Hf O Hf O Hf O O O Hf O Hf O O O O O Hf O O O O O Hf O O Hf O Hf O O O Hf O O Hf Hf O Cs Cs Cs O Cs O Cs O Mg O Mg Cs O", "tags": "1100110000001101000110000111010110110110110000010000101110000101010101111222211212222121212221212122212221121111211212122121111222121111111122121111111111111", "positions_angstrom": [[0.535, 5.471, 13.075], [3.569, 5.193, 10.746], [2.245, 6.961, 6.088], [9.739, 0.756, 5.301], [1.221, 1.066, 11.322], [7.472, 10.192, 9.947], [4.377, 3.445, 6.869], [8.325, 4.834, 6.65], [2.793, 5.748, 7.016], [3.972, 4.904, 6.237], [1.731, 2.239, 8.94], [9.006, 8.667, 5.629], [5.289, 10.249, 12.363], [3.507, 7.783, 10.554], [6.05, 4.673, 8.878], [7.914, 0.239, 11.426], [5.438, 9.182, 6.706], [8.047, 7.608, 6.426], [8.058, 1.578, 7.072], [3.128, 2.689, 11.16], [1.6, 9.152, 12.134], [2.16, 9.079, 7.839], [0.265, 2.458, 6.878], [9.608, 6.411, 8.661], [4.755, 3.789, 8.43], [6.942, 3.858, 9.939], [2.77, 6.993, 12.976], [0.55, 10.135, 11.333], [3.973, 8.956, 6.03], [8.124, 4.273, 12.264], [6.451, 1.424, 6.95], [7.528, 1.815, 11.588], [3.101, 4.442, 13.163], [10.213, 9.863, 7.509], [5.526, 0.8, 15.219], [0.527, 3.515, 10.933], [1.187, 9.284, 5.431], [5.572, 6.12, 9.507], [3.847, 3.979, 11.798], [9.506, 5.06, 7.762], [9.391, 6.164, 10.205], [2.025, 5.668, 13.636], [5.422, 9.258, 8.349], [1.712, 4.614, 7.488], [3.032, 2.526, 6.756], [6.487, 8.022, 6.299], [5.645, 2.652, 6.238], [3.967, 6.417, 9.791], [9.346, 2.083, 6.212], [3.34, 6.514, 8.329], [2.411, 8.58, 6.303], [6.914, 4.845, 7.497], [6.908, 9.911, 12.439], [8.411, 7.38, 8.035], [0.408, 9.491, 9.908], [9.463, 10.337, 11.85], [1.618, 2.468, 10.553], [0.404, 7.352, 8.432], [8.251, 6.157, 5.713], [1.647, 2.975, 7.51], [6.047, 0.08, 6.146], [2.978, 8.242, 12.034], [5.942, 1.275, 8.483], [7.017, 3.415, 11.508], [10.173, 9.781, 5.888], [5.932, 10.433, 9.383], [8.738, 3.546, 5.728], [5.055, 0.125, 10.77], [0.667, 8.96, 8.452], [5.451, 3.659, 12.028], [4.29, 9.004, 12.658], [5.823, 2.395, 15.376], [7.967, 4.342, 16.914], [0.964, 3.996, 22.784], [7.961, 3.99, 22.79], [-0.788, -0.146, 22.492], [-0.782, 6.579, 23.885], [4.266, 0.211, 18.293], [2.704, 3.842, 18.663], [6.215, 5.105, 22.505], [7.809, 0.148, 17.444], [6.215, -0.144, 22.499], [4.467, 5.436, 24.316], [-0.803, 2.576, 22.301], [2.714, 1.326, 23.885], [9.462, 4.245, 19.222], [0.962, 0.186, 24.302], [6.188, 1.761, 18.111], [4.461, 2.624, 24.269], [4.462, 9.014, 20.698], [0.972, 7.879, 24.248], [2.731, 7.828, 22.297], [-0.792, 1.328, 23.884], [1.18, 3.941, 20.696], [2.722, 6.582, 23.884], [0.488, 3.929, 17.176], [7.968, 7.877, 24.262], [6.279, 4.208, 19.028], [0.968, 5.44, 24.308], [0.956, 2.626, 24.251], [4.468, 9.241, 22.78], [-0.894, 8.23, 19.636], [7.964, 0.181, 24.31], [2.717, -0.144, 22.49], [4.472, 7.878, 24.26], [6.291, 8.316, 20.019], [6.186, 3.491, 16.962], [4.467, 3.99, 22.793], [8.895, 1.503, 16.312], [4.288, 5.113, 19.011], [2.613, 6.263, 19.471], [6.01, 2.534, 20.167], [4.459, 0.181, 24.308], [8.194, 9.641, 20.637], [3.147, 9.044, 18.352], [6.211, 1.328, 23.892], [4.433, 3.839, 20.665], [7.963, 9.24, 22.783], [5.277, 6.853, 19.227], [7.97, 5.434, 24.314], [2.722, 2.577, 22.304], [0.909, 8.894, 20.544], [2.719, 5.103, 22.5], [2.514, 2.337, 20.078], [9.097, 9.171, 17.924], [8.934, 1.31, 18.76], [4.745, 4.793, 17.047], [7.955, 2.624, 24.268], [6.21, 2.574, 22.307], [0.966, 9.245, 22.777], [0.09, 6.784, 18.74], [-0.786, 5.102, 22.499], [2.72, 8.138, 20.053], [0.777, 1.322, 20.369], [9.38, 1.204, 20.683], [7.919, 2.636, 20.694], [7.949, 7.086, 19.8], [4.31, 0.364, 16.223], [0.907, 4.93, 18.981], [2.621, 1.264, 18.333], [-0.788, 7.827, 22.299], [6.22, 6.581, 23.891], [9.352, 3.014, 17.591], [6.221, 7.826, 22.302], [4.361, 7.544, 15.86], [1.072, -0.413, 16.553], [7.213, 7.058, 11.741], [4.434, 1.258, 20.114], [2.726, 3.019, 15.736], [5.043, 0.713, 13.629], [9.856, 6.496, 15.685], [6.782, -0.126, 15.665], [7.886, 5.322, 19.045], [6.21, 9.622, 18.501], [9.963, 4.929, 11.537], [9.866, 2.457, 13.72], [2.09, 5.852, 15.206]]}, "run_times": ["melt and quench of 2 cells with the learned potential PET-MAD, 64 runs (157 atoms): 2,923 to 5,324 s each on 4 vCPUs (AMD EPYC, Intel Xeon).", "r²SCAN relaxation, 126 runs (157 atoms): 111 to 1,093 s each on 16 vCPUs (AMD EPYC, Intel Xeon).", "HSE06 single point, 4 runs (157 atoms): 379 to 848 s each on 16 vCPUs (AMD EPYC, Intel Xeon)."]}